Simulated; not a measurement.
{"material": "amorphous Hf₀.₇Sn₀.₃O₂ on Si", "family": "amorphous insulators on silicon, germanium and other cubic channels", "design": {"channel": "Si", "host": "Hf", "guest": "Sn", "share": 0.3, "nitrogen": 0}, "what": "one periodic stack of amorphous Hf₀.₇Sn₀.₃O₂ and Si(001), with two interfaces", "formula": "Hf26Sn11O90Si88", "method": "A stack is periodic, with two abrupt interfaces on Si(001), and has no native oxide, interlayer, hydrogen or fixed charge. The insulator has just enough extra anions to take the electrons of the faces' cut bonds. The insulator was melted and quenched between the faces by the learned potential PET-MAD, with every mass set to 25 u, under restraints that keep the channel whole, its back bonds free of anions, the anions apart and the film unpolarised. Then r²SCAN relaxed it for up to about eight steps at one k-point, with the channel's inner planes held, and lined up the two sides by the potentials at their atoms. The insulator's edges are medians over 6 cells of the glass alone, which PET-MAD quenched and r²SCAN relaxed. They are from PBE0 with 1/ε∞ of exact exchange, in one snapshot of PET-MAD's zero-point and 300 K vibrations. The channel's edges are HSE06's at r²SCAN's lattice, with the valence edge raised as spin–orbit coupling raises r²SCAN's. The code is our DFT code, but for the channel's lattice and spin–orbit shift and the glass's ε∞, which are VASP's.", "check_against_measurements": {"summary": "This method failed its check, against internal photoemission from one group on 12 channels and photoemission from seven groups on silicon. Between channels, a change in the insulator's conduction edge over the channel's valence edge was 0.68 eV off (root mean square), where 0.5 was allowed and predicting no change gives 0.70. A change of insulator was 0.69 eV off for electrons, against 0.64, and 0.87 for holes, against 0.92. Without silica, both were about twice as far off as predicting no change. Against internal photoemission, the conduction edges of insulators other than silica lay 0.5 eV too low on silicon, on average, and 0.5 eV too high on germanium. Barriers for holes were 0.7 eV too high on average, and Al₂O₃'s and HfO₂'s on silicon 0.9 to 2.3 eV too high. Nine of the alloy channels weren't compared, SiGe among them. The channel's gap, which the barrier for electrons subtracts, is unchecked, as are the density, the permittivity and the bonds.", "properties": {}}, "caveats": ["The potential feels no long-range field, and it sets where the ions near the interface end up, and so the interface's dipole. Melting eight pairs again in r²SCAN moved their mean barriers by up to 0.7 eV, and the standard errors leave that out.", "A stack has a gap if r²SCAN gives it over 0.3 eV at its one k-point. The others are averaged in, and the mean is unsound if they are the majority.", "By our own rule, a cell is partly crystallised if its cations' strongest Bragg peak is over half a perfect crystal's. Glassy ones have 0.15 to 0.4 of it, and some lie between.", "The hybrid's gaps of these glasses can miss those of real films by about 2 eV either way. Silica's is 9.9 eV against a measured 8.9 (Afanas'ev and Stesmans, 2000)."], "against_photoemission": "This very pair wasn't compared. In the check's HfO₂ on Si, the insulator's conduction edge over the channel's valence edge is 0.65 eV below the median of 3 series of measurements (whose values span 0.1 eV), and the barrier for holes is 1.12 eV above the median of 6 series of measurements (whose values span 0.6 eV). In the check's Hf₀.₇Si₀.₃O₂ on Si, the insulator's conduction edge over the channel's valence edge is 0.37 eV below the median of 2 series of measurements (whose values span 0.5 eV), and the barrier for holes is 1.20 eV above the median of 2 series of measurements (whose values span 0.6 eV). In the check's Hf₀.₉Si₀.₁O₂ on Si, the insulator's conduction edge over the channel's valence edge is 0.25 eV below one group's measured value, and the barrier for holes is 0.63 eV above one group's measured value. This design may miss by another amount.", "this_stack": {"electron_barrier_ev": 1.24, "hole_barrier_ev": 2.612, "r2scan_gap_at_one_k_point_ev": 0.581}, "mean_of_all_stacks": {"electron_barrier_ev": 1.058, "hole_barrier_ev": 2.794, "percent_with_a_gap": 60.0}, "partly_crystallised": false, "strongest_bragg_peak_of_the_cations": 0.345, "mean_atom_of_the_channel_faces": {"bonds_to_insulator_anions": 2.188, "bonds_to_insulator_cations": 0.0, "bonds_along_the_face": 0.0, "share_with_under_four_bonds": 0.0}, "largest_force_left_ev_angstrom": 1.598, "quench_ps": 13.8, "structure_from_learned_potential": {"lattice_angstrom": [[10.88, 0.0, 0.0], [0.0, 10.88, 0.0], [0.0, 0.0, 31.016]], "sites_fractional": [["Si", 0.032, 0.0349, 0.4436], ["Si", 0.2406, 0.2446, 0.4406], ["Si", 0.9868, 0.4603, 0.4359], ["Si", 0.2809, 0.7464, 0.4662], ["Si", 0.4714, 0.9631, 0.4433], ["Si", 0.7674, 0.2672, 0.4333], ["Si", 0.5329, 0.5297, 0.4372], ["Si", 0.7441, 0.732, 0.4379], ["Si", 0.1326, 0.3702, 0.3912], ["Si", 0.3831, 0.1255, 0.3994], ["Si", 0.114, 0.8959, 0.3923], ["Si", 0.3666, 0.6345, 0.4011], ["Si", 0.6299, 0.3832, 0.3913], ["Si", 0.8824, 0.1205, 0.3941], ["Si", 0.6221, 0.8697, 0.3965], ["Si", 0.8826, 0.619, 0.3953], ["Si", 0.0019, 0.2478, 0.3494], ["Si", 0.2566, 0.0062, 0.3519], ["Si", 0.002, 0.751, 0.3522], ["Si", 0.2546, 0.5061, 0.3523], ["Si", 0.5012, 0.2506, 0.3522], ["Si", 0.7483, 0.9974, 0.3525], ["Si", 0.4948, 0.7487, 0.3523], ["Si", 0.756, 0.5043, 0.3489], ["Si", 0.125, 0.125, 0.3069], ["Si", 0.375, 0.375, 0.3069], ["Si", 0.125, 0.625, 0.3069], ["Si", 0.375, 0.875, 0.3069], ["Si", 0.625, 0.125, 0.3069], ["Si", 0.875, 0.375, 0.3069], ["Si", 0.625, 0.625, 0.3069], ["Si", 0.875, 0.875, 0.3069], ["Si", 0.0, 0.0, 0.2631], ["Si", 0.25, 0.25, 0.2631], ["Si", 0.0, 0.5, 0.2631], ["Si", 0.25, 0.75, 0.2631], ["Si", 0.5, 0.0, 0.2631], ["Si", 0.75, 0.25, 0.2631], ["Si", 0.5, 0.5, 0.2631], ["Si", 0.75, 0.75, 0.2631], ["Si", 0.125, 0.375, 0.2192], ["Si", 0.375, 0.125, 0.2192], ["Si", 0.125, 0.875, 0.2192], ["Si", 0.375, 0.625, 0.2192], ["Si", 0.625, 0.375, 0.2192], ["Si", 0.875, 0.125, 0.2192], ["Si", 0.625, 0.875, 0.2192], ["Si", 0.875, 0.625, 0.2192], ["Si", 0.0, 0.25, 0.1754], ["Si", 0.25, 0.0, 0.1754], ["Si", 0.0, 0.75, 0.1754], ["Si", 0.25, 0.5, 0.1754], ["Si", 0.5, 0.25, 0.1754], ["Si", 0.75, 0.0, 0.1754], ["Si", 0.5, 0.75, 0.1754], ["Si", 0.75, 0.5, 0.1754], ["Si", 0.125, 0.125, 0.1315], ["Si", 0.375, 0.375, 0.1315], ["Si", 0.125, 0.625, 0.1315], ["Si", 0.375, 0.875, 0.1315], ["Si", 0.625, 0.125, 0.1315], ["Si", 0.875, 0.375, 0.1315], ["Si", 0.625, 0.625, 0.1315], ["Si", 0.875, 0.875, 0.1315], ["Si", 0.9941, 0.0073, 0.0895], ["Si", 0.2474, 0.2476, 0.0887], ["Si", 0.9936, 0.5031, 0.0865], ["Si", 0.243, 0.7526, 0.0847], ["Si", 0.5055, 0.9977, 0.0843], ["Si", 0.7412, 0.2598, 0.0872], ["Si", 0.4872, 0.5108, 0.0873], ["Si", 0.7486, 0.755, 0.0834], ["Si", 0.0834, 0.3363, 0.0507], ["Si", 0.3662, 0.118, 0.0454], ["Si", 0.1044, 0.8784, 0.0448], ["Si", 0.3622, 0.628, 0.0371], ["Si", 0.6039, 0.3787, 0.045], ["Si", 0.9142, 0.1774, 0.0529], ["Si", 0.6315, 0.8853, 0.0328], ["Si", 0.8699, 0.621, 0.0397], ["Si", 0.0237, 0.2263, 0.9895], ["Si", 0.2185, 0.0143, 0.0031], ["Si", 0.9826, 0.7616, 0.9955], ["Si", 0.3064, 0.494, 0.9763], ["Si", 0.4523, 0.2717, 0.003], ["Si", 0.768, 0.9567, 0.9713], ["Si", 0.5092, 0.7329, 0.9926], ["Si", 0.7125, 0.5141, 0.001], ["O", 0.4549, 0.7593, 0.9434], ["O", 0.5857, 0.0628, 0.5844], ["O", 0.3426, 0.6806, 0.507], ["O", 0.1336, 0.7645, 0.4754], ["Hf", 0.2373, 0.2033, 0.6223], ["O", 0.0782, 0.6632, 0.8119], ["O", 0.5538, 0.261, 0.5359], ["O", 0.8124, 0.5674, 0.8378], ["Hf", 0.3404, 0.8931, 0.907], ["O", 0.8139, 0.0513, 0.5382], ["O", 0.4916, 0.9536, 0.8105], ["O", 0.4815, 0.4539, 0.4764], ["O", 0.1776, 0.5068, 0.9512], ["O", 0.1453, 0.0674, 0.5929], ["Hf", 0.8861, 0.0905, 0.7921], ["Sn", 0.3556, 0.0808, 0.8165], ["O", 0.9624, 0.9081, 0.788], ["Hf", 0.018, 0.4738, 0.5432], ["Hf", 0.4122, 0.0188, 0.6981], ["Hf", 0.0957, 0.6122, 0.9069], ["Sn", 0.3621, 0.7262, 0.7036], ["O", 0.9612, 0.4626, 0.6102], ["Hf", 0.5079, 0.2703, 0.8947], ["O", 0.7047, 0.2979, 0.5973], ["Sn", 0.3227, 0.6468, 0.5709], ["O", 0.9041, 0.6135, 0.915], ["O", 0.2481, 0.2331, 0.809], ["O", 0.1688, 0.7862, 0.8804], ["O", 0.5169, 0.339, 0.6547], ["O", 0.2411, 0.009, 0.8625], ["O", 0.3963, 0.7517, 0.7702], ["O", 0.4984, 0.8494, 0.6952], ["O", 0.7273, 0.0478, 0.8117], ["Hf", 0.5364, 0.2243, 0.6028], ["O", 0.9619, 0.0796, 0.8584], ["Sn", 0.4096, 0.3674, 0.5259], ["O", 0.8488, 0.0779, 0.9616], ["O", 0.8587, 0.2705, 0.787], ["O", 0.2803, 0.3016, 0.4863], ["Hf", 0.8767, 0.7148, 0.7956], ["O", 0.4204, 0.5157, 0.9442], ["O", 0.873, 0.367, 0.4481], ["Hf", 0.1885, 0.2432, 0.7463], ["O", 0.2764, 0.575, 0.8706], ["O", 0.1263, 0.12, 0.9836], ["Hf", 0.0916, 0.8665, 0.7361], ["O", 0.1383, 0.1968, 0.6802], ["O", 0.2346, 0.3872, 0.6339], ["O", 0.9203, 0.8069, 0.8586], ["O", 0.8426, 0.3413, 0.8727], ["O", 0.3127, 0.6148, 0.6468], ["O", 0.0585, 0.4785, 0.4807], ["Sn", 0.87, 0.3009, 0.6166], ["Sn", 0.4713, 0.4662, 0.7755], ["O", 0.1947, 0.704, 0.7306], ["Hf", 0.9807, 0.7943, 0.5123], ["O", 0.6568, 0.6456, 0.9058], ["O", 0.2784, 0.5265, 0.7894], ["O", 0.9778, 0.2768, 0.9439], ["Hf", 0.3823, 0.4395, 0.6714], ["Hf", 0.7894, 0.7718, 0.9014], ["O", 0.8659, 0.834, 0.9681], ["O", 0.3212, 0.3454, 0.7211], ["O", 0.131, 0.1444, 0.4491], ["O", 0.0631, 0.4515, 0.8649], ["Hf", 0.9228, 0.4163, 0.8174], ["O", 0.4084, 0.7696, 0.8602], ["O", 0.0548, 0.1048, 0.7505], ["O", 0.7107, 0.7707, 0.7685], ["Hf", 0.2255, 0.406, 0.8403], ["O", 0.7036, 0.1938, 0.4705], ["Hf", 0.1127, 0.5393, 0.639], ["O", 0.623, 0.6325, 0.9903], ["Hf", 0.2654, 0.7052, 0.8175], ["Hf", 0.9691, 0.1168, 0.6881], ["O", 0.7012, 0.9255, 0.9253], ["Hf", 0.5539, 0.7771, 0.8047], ["Sn", 0.6989, 0.2383, 0.7247], ["O", 0.4309, 0.5037, 0.569], ["O", 0.3552, 0.2556, 0.5757], ["O", 0.0731, 0.7145, 0.6368], ["O", 0.0788, 0.726, 0.9589], ["O", 0.8603, 0.277, 0.6814], ["O", 0.9377, 0.6315, 0.5358], ["O", 0.465, 0.015, 0.9004], ["O", 0.9215, 0.1198, 0.6226], ["O", 0.8226, 0.074, 0.7282], ["O", 0.2619, 0.8899, 0.6841], ["Hf", 0.1364, 0.875, 0.6228], ["O", 0.9047, 0.5374, 0.7679], ["O", 0.3423, 0.3305, 0.8808], ["Sn", 0.6985, 0.8989, 0.7041], ["O", 0.3277, 0.3576, 0.9973], ["O", 0.0288, 0.9425, 0.6785], ["O", 0.503, 0.1728, 0.8385], ["O", 0.3237, 0.0901, 0.7495], ["O", 0.8284, 0.7944, 0.4749], ["O", 0.9805, 0.2768, 0.5585], ["Sn", 0.762, 0.4911, 0.8979], ["Sn", 0.978, 0.0761, 0.5606], ["O", 0.5205, 0.6003, 0.8238], ["O", 0.0103, 0.8853, 0.5689], ["O", 0.6383, 0.6308, 0.4523], ["O", 0.1924, 0.8802, 0.7949], ["O", 0.6706, 0.831, 0.8533], ["O", 0.2762, 0.812, 0.5881], ["O", 0.3491, 0.877, 0.453], ["O", 0.4548, 0.5657, 0.7145], ["O", 0.971, 0.7305, 0.737], ["O", 0.2724, 0.9399, 0.9631], ["Hf", 0.0838, 0.5624, 0.7515], ["O", 0.5053, 0.2318, 0.9573], ["Sn", 0.8647, 0.1811, 0.9057], ["Hf", 0.4761, 0.6047, 0.8917], ["Hf", 0.0743, 0.9166, 0.8452], ["O", 0.0069, 0.9873, 0.4919], ["O", 0.0887, 0.4772, 0.6966], ["O", 0.1665, 0.543, 0.5693], ["O", 0.5385, 0.995, 0.4876], ["Hf", 0.6168, 0.0148, 0.8617], ["O", 0.5878, 0.0681, 0.7058], ["Hf", 0.6468, 0.0993, 0.5245], ["O", 0.384, 0.1204, 0.6459], ["O", 0.5849, 0.4325, 0.8837], ["O", 0.6853, 0.1644, 0.8941], ["O", 0.7504, 0.4354, 0.9591], ["O", 0.0906, 0.3829, 0.7818]]}, "structure_after_r2scan": {"lattice_angstrom": [[10.88, 0.0, 0.0], [0.0, 10.88, 0.0], [0.0, 0.0, 31.016]], "sites_fractional": [["Si", 0.0379, 0.0336, 0.4439], ["Si", 0.2426, 0.2441, 0.4415], ["Si", 0.9871, 0.4621, 0.4357], ["Si", 0.2833, 0.7499, 0.4624], ["Si", 0.4748, 0.9661, 0.443], ["Si", 0.7722, 0.268, 0.4344], ["Si", 0.5355, 0.5286, 0.4376], ["Si", 0.7437, 0.7298, 0.4378], ["Si", 0.1337, 0.3702, 0.3924], ["Si", 0.3845, 0.1267, 0.4002], ["Si", 0.1183, 0.8923, 0.3928], ["Si", 0.3692, 0.6335, 0.3997], ["Si", 0.6313, 0.3806, 0.392], ["Si", 0.8852, 0.1198, 0.3946], ["Si", 0.6237, 0.8706, 0.3973], ["Si", 0.883, 0.6193, 0.3957], ["Si", 0.0037, 0.2482, 0.3499], ["Si", 0.2575, 0.0075, 0.3523], ["Si", 0.0017, 0.7509, 0.3522], ["Si", 0.2538, 0.5051, 0.3521], ["Si", 0.5014, 0.2508, 0.3521], ["Si", 0.7493, 0.9978, 0.3527], ["Si", 0.4975, 0.75, 0.3523], ["Si", 0.7558, 0.5035, 0.3493], ["Si", 0.125, 0.125, 0.3069], ["Si", 0.375, 0.375, 0.3069], ["Si", 0.125, 0.625, 0.3069], ["Si", 0.375, 0.875, 0.3069], ["Si", 0.625, 0.125, 0.3069], ["Si", 0.875, 0.375, 0.3069], ["Si", 0.625, 0.625, 0.3069], ["Si", 0.875, 0.875, 0.3069], ["Si", 0.0, 0.0, 0.2631], ["Si", 0.25, 0.25, 0.2631], ["Si", 0.0, 0.5, 0.2631], ["Si", 0.25, 0.75, 0.2631], ["Si", 0.5, 0.0, 0.2631], ["Si", 0.75, 0.25, 0.2631], ["Si", 0.5, 0.5, 0.2631], ["Si", 0.75, 0.75, 0.2631], ["Si", 0.125, 0.375, 0.2192], ["Si", 0.375, 0.125, 0.2192], ["Si", 0.125, 0.875, 0.2192], ["Si", 0.375, 0.625, 0.2192], ["Si", 0.625, 0.375, 0.2192], ["Si", 0.875, 0.125, 0.2192], ["Si", 0.625, 0.875, 0.2192], ["Si", 0.875, 0.625, 0.2192], ["Si", 0.0, 0.25, 0.1754], ["Si", 0.25, 0.0, 0.1754], ["Si", 0.0, 0.75, 0.1754], ["Si", 0.25, 0.5, 0.1754], ["Si", 0.5, 0.25, 0.1754], ["Si", 0.75, 0.0, 0.1754], ["Si", 0.5, 0.75, 0.1754], ["Si", 0.75, 0.5, 0.1754], ["Si", 0.125, 0.125, 0.1315], ["Si", 0.375, 0.375, 0.1315], ["Si", 0.125, 0.625, 0.1315], ["Si", 0.375, 0.875, 0.1315], ["Si", 0.625, 0.125, 0.1315], ["Si", 0.875, 0.375, 0.1315], ["Si", 0.625, 0.625, 0.1315], ["Si", 0.875, 0.875, 0.1315], ["Si", 0.9896, 0.0076, 0.0865], ["Si", 0.2537, 0.2431, 0.0901], ["Si", 0.0059, 0.4986, 0.0855], ["Si", 0.2453, 0.7527, 0.0863], ["Si", 0.5083, 0.9953, 0.0863], ["Si", 0.7466, 0.2497, 0.0838], ["Si", 0.4908, 0.5077, 0.0879], ["Si", 0.7541, 0.7482, 0.0846], ["Si", 0.1365, 0.3631, 0.0437], ["Si", 0.3719, 0.1144, 0.0471], ["Si", 0.1111, 0.8772, 0.0459], ["Si", 0.3662, 0.6291, 0.0401], ["Si", 0.6079, 0.3759, 0.0457], ["Si", 0.8836, 0.1398, 0.0346], ["Si", 0.6308, 0.8757, 0.0369], ["Si", 0.879, 0.6161, 0.0403], ["Si", 0.0425, 0.233, 0.9939], ["Si", 0.2274, 0.0116, 0.0047], ["Si", 0.9931, 0.7588, 0.9981], ["Si", 0.3134, 0.5021, 0.9783], ["Si", 0.45, 0.2746, 0.0071], ["Si", 0.7673, 0.9471, 0.9801], ["Si", 0.5165, 0.7269, 0.9958], ["Si", 0.7202, 0.5096, 0.0028], ["O", 0.4637, 0.7543, 0.9463], ["O", 0.5967, 0.0666, 0.5863], ["O", 0.3563, 0.6831, 0.5014], ["O", 0.1391, 0.759, 0.478], ["Hf", 0.2488, 0.1988, 0.6234], ["O", 0.0953, 0.6522, 0.8151], ["O", 0.564, 0.2615, 0.537], ["O", 0.8318, 0.5827, 0.8411], ["Hf", 0.3598, 0.895, 0.9093], ["O", 0.8192, 0.0451, 0.5397], ["O", 0.5134, 0.9617, 0.8155], ["O", 0.4858, 0.4515, 0.4771], ["O", 0.185, 0.516, 0.9534], ["O", 0.1556, 0.0677, 0.591], ["Hf", 0.904, 0.0901, 0.7922], ["Sn", 0.3757, 0.0875, 0.8193], ["O", 0.9809, 0.9116, 0.7944], ["Hf", 0.0238, 0.4724, 0.5429], ["Hf", 0.4268, 0.0143, 0.7009], ["Hf", 0.1075, 0.6222, 0.9072], ["Sn", 0.3821, 0.7194, 0.7095], ["O", 0.9813, 0.4518, 0.611], ["Hf", 0.5205, 0.28, 0.8995], ["O", 0.7166, 0.3057, 0.5993], ["Sn", 0.3271, 0.6459, 0.5621], ["O", 0.9165, 0.6164, 0.9194], ["O", 0.2598, 0.2341, 0.8117], ["O", 0.1897, 0.7906, 0.882], ["O", 0.5297, 0.3263, 0.6598], ["O", 0.2645, 0.0152, 0.866], ["O", 0.4233, 0.7575, 0.7734], ["O", 0.5167, 0.8425, 0.6948], ["O", 0.748, 0.0712, 0.8183], ["Hf", 0.55, 0.2281, 0.6035], ["O", 0.9828, 0.0848, 0.8625], ["Sn", 0.4164, 0.3627, 0.5258], ["O", 0.8419, 0.0802, 0.9852], ["O", 0.911, 0.2701, 0.7934], ["O", 0.2833, 0.2985, 0.4881], ["Hf", 0.8948, 0.7256, 0.7989], ["O", 0.4319, 0.5098, 0.9476], ["O", 0.8725, 0.3717, 0.4499], ["Hf", 0.1995, 0.245, 0.749], ["O", 0.2911, 0.5812, 0.8743], ["O", 0.1373, 0.1202, 0.9854], ["Hf", 0.1192, 0.8781, 0.7393], ["O", 0.1456, 0.2019, 0.6813], ["O", 0.256, 0.3835, 0.6375], ["O", 0.9485, 0.8076, 0.8646], ["O", 0.8546, 0.3563, 0.8724], ["O", 0.3189, 0.6088, 0.6581], ["O", 0.0595, 0.4824, 0.4807], ["Sn", 0.884, 0.295, 0.6162], ["Sn", 0.5084, 0.4702, 0.7814], ["O", 0.2195, 0.7018, 0.7424], ["Hf", 0.9819, 0.7903, 0.5111], ["O", 0.6703, 0.6579, 0.9093], ["O", 0.3242, 0.524, 0.7964], ["O", 0.9877, 0.272, 0.9473], ["Hf", 0.3997, 0.4356, 0.677], ["Hf", 0.8098, 0.7784, 0.905], ["O", 0.8724, 0.8345, 0.9743], ["O", 0.3309, 0.3451, 0.7251], ["O", 0.1339, 0.1443, 0.452], ["O", 0.0805, 0.4522, 0.8678], ["Hf", 0.9474, 0.4308, 0.8195], ["O", 0.4281, 0.772, 0.862], ["O", 0.0803, 0.0882, 0.7498], ["O", 0.7286, 0.7823, 0.7703], ["Hf", 0.2446, 0.412, 0.842], ["O", 0.7112, 0.1962, 0.473], ["Hf", 0.1344, 0.5334, 0.639], ["O", 0.6294, 0.6274, 0.9931], ["Hf", 0.2817, 0.706, 0.818], ["Hf", 0.9847, 0.1093, 0.6871], ["O", 0.731, 0.9414, 0.9291], ["Hf", 0.5749, 0.7844, 0.8096], ["Sn", 0.7077, 0.2258, 0.7212], ["O", 0.4359, 0.5054, 0.5675], ["O", 0.3665, 0.2559, 0.5778], ["O", 0.0818, 0.7071, 0.6373], ["O", 0.0864, 0.7371, 0.9591], ["O", 0.8693, 0.2657, 0.6807], ["O", 0.9468, 0.6322, 0.5393], ["O", 0.4907, 0.0106, 0.9063], ["O", 0.9337, 0.1128, 0.6219], ["O", 0.8426, 0.07, 0.73], ["O", 0.2825, 0.8862, 0.6973], ["Hf", 0.1332, 0.8661, 0.6191], ["O", 0.9134, 0.5485, 0.7694], ["O", 0.3581, 0.3374, 0.8833], ["Sn", 0.7087, 0.8819, 0.7032], ["O", 0.3203, 0.3642, 0.0026], ["O", 0.0547, 0.9395, 0.6767], ["O", 0.5192, 0.1774, 0.8454], ["O", 0.3482, 0.0959, 0.7525], ["O", 0.828, 0.7886, 0.4761], ["O", 0.9851, 0.2712, 0.5569], ["Sn", 0.7741, 0.5026, 0.8999], ["Sn", 0.9869, 0.0747, 0.5583], ["O", 0.5517, 0.6071, 0.8281], ["O", 0.0144, 0.8805, 0.5689], ["O", 0.6385, 0.6298, 0.4536], ["O", 0.2114, 0.884, 0.7989], ["O", 0.6992, 0.8426, 0.8562], ["O", 0.2839, 0.7998, 0.5895], ["O", 0.3498, 0.883, 0.4528], ["O", 0.4805, 0.5609, 0.7195], ["O", 0.9931, 0.7438, 0.7401], ["O", 0.2862, 0.9401, 0.9648], ["Hf", 0.0877, 0.5712, 0.7491], ["O", 0.4974, 0.2354, 0.9606], ["Sn", 0.8851, 0.1982, 0.902], ["Hf", 0.488, 0.6079, 0.8949], ["Hf", 0.0953, 0.925, 0.8498], ["O", 0.0126, 0.9846, 0.4928], ["O", 0.0886, 0.4798, 0.696], ["O", 0.1777, 0.5365, 0.5679], ["O", 0.5396, 0.997, 0.4883], ["Hf", 0.639, 0.023, 0.8674], ["O", 0.6074, 0.0559, 0.7068], ["Hf", 0.6533, 0.0973, 0.5242], ["O", 0.3887, 0.1111, 0.6489], ["O", 0.5986, 0.4406, 0.8872], ["O", 0.7062, 0.1721, 0.903], ["O", 0.7607, 0.4358, 0.9599], ["O", 0.1162, 0.3997, 0.7824]]}, "definitions": "The barrier for holes is the channel's valence edge less the insulator's, and that for electrons is the insulator's conduction edge less the channel's. By our own rule, the glass's valence edge passes over one filled level for every 20 anions, which in oxides usually puts it 0.2 to 0.7 eV under the highest, and with nitrogen can put it further. Its conduction edge passes over up to as many empty levels that are spread over fewer than ten atoms.", "run_times": ["r²SCAN and HSE06 on the channel's crystal in our DFT code (8 atoms): 26 s on 16 vCPUs (Intel Xeon).", "melt, quench and vibrations of the glass with PET-MAD, 6 runs (102 atoms): 1,607 to 2,035 s each on 4 vCPUs (AMD EPYC).", "r²SCAN relaxation of the glass in our DFT code, 6 runs (102 atoms): 215 to 489 s each on 16 vCPUs (AMD EPYC, Intel Xeon).", "levels of the glass in our DFT code, once with HSE06 and twice with dielectric-dependent PBE0, 6 runs (102 atoms): 404 to 1,233 s each on 16 vCPUs (AMD EPYC, Intel Xeon).", "melt and quench of the insulator on the channel with PET-MAD, 10 runs (215 atoms): 944 to 1,228 s each on 16 vCPUs (AMD EPYC).", "r²SCAN relaxation of the stack in our DFT code, 10 runs (215 atoms): 162 to 614 s each on 16 vCPUs (AMD EPYC, Intel Xeon)."]}